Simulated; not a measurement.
{"formula": "BaTeSe2", "space_group": "Pm", "property": "phonon spectrum", "method": {"name": "harmonic phonons by finite displacements in r²SCAN+rVV10", "program": "Our DFT code for the forces and phonopy 4.13 for the interpolation, with our own scripts for the force constants and sums", "known_error": "In our tests of r²SCAN, 11 of 136 crystals with a measured structure had an imaginary mode, and in 7 crystals whose lowest mode was at 20i to 73i cm⁻¹, VASP's lay within 9 cm⁻¹ of it."}, "notes": ["The force constants are from frozen waves at 8 distinct wavevectors, on a superlattice that is at least 8 Å across.", "The electrons are smeared by 0.15 eV, which weakens any anomaly that comes from the Fermi surface.", "The zone's boundary is listed only where a wave doubles the cell.", "In a metal an imaginary mode can depend on the functional: in our test on a compound without moments, one of about 70i cm⁻¹ in r²SCAN was a real 75 in PBEsol.", "The k-points can move a metal's low modes far: in our tests a denser mesh raised one by half in one metal, and made a large imaginary one real in another.", "The dispersion's lines are in the reciprocal axes of the conventional cell, and run from Γ up to the wave that doubles the primitive cell. A point with * is interpolated, which is least sure for the lowest branches, and can make a real mode imaginary. On a superlattice under 10 Å across, a low mode with * can be off by half or more, as one was in our test of HfVGe.", "A negative frequency is an imaginary one.", "Wavevectors q are in the reciprocal axes of the conventional cell.", "The values leave out spin–orbit coupling."], "caution": "Some of these results are doubtful; see the notes after them.", "values": {"has_imaginary_modes": true, "most_imaginary_frequency_cm-1": -104, "most_imaginary_at": "Γ", "highest_frequency_cm-1": 196, "optical_frequencies_at_gamma_cm-1": [-104, 54, 68, 73, 95, 116, 122, 134, 159], "frequencies_at_zone_boundary_cm-1": {"q = (1/2, 0, 0)": [-101, 35, 43, 55, 56, 76, 101, 110, 123, 123, 137, 162], "q = (0, 0, 1/2)": [-100, 36, 42, 50, 60, 72, 77, 100, 117, 121, 133, 193], "q = (1/2, 0, 1/2)": [-93, 39, 55, 59, 72, 80, 95, 109, 116, 117, 131, 192], "q = (0, 1/2, 0)": [36, 44, 49, 55, 76, 79, 107, 119, 122, 149, 150, 156], "q = (1/2, 1/2, 1/2)": [37, 37, 74, 77, 84, 86, 88, 110, 132, 141, 148, 194], "q = (1/2, 1/2, 0)": [41, 50, 54, 71, 83, 93, 108, 122, 122, 144, 150, 155], "q = (0, 1/2, 1/2)": [51, 56, 61, 64, 72, 80, 88, 108, 142, 145, 147, 196]}, "dispersion_cm-1": {"(ζ, 0, 0)": {"ζ = 0": [-104, 0, 0, 0, 54, 68, 73, 95, 116, 122, 134, 159], "ζ = 1/8*": [-104, 13, 14, 32, 54, 67, 79, 97, 117, 122, 134, 160], "ζ = 1/4*": [-103, 25, 27, 53, 58, 64, 91, 100, 118, 123, 135, 160], "ζ = 3/8*": [-101, 32, 37, 55, 59, 72, 99, 106, 121, 123, 136, 161], "ζ = 1/2": [-101, 35, 43, 55, 56, 76, 101, 110, 123, 123, 137, 162]}, "(0, ζ, 0)": {"ζ = 0": [-104, 0, 0, 0, 54, 68, 73, 95, 116, 122, 134, 159], "ζ = 1/8*": [-86, 13, 18, 39, 54, 71, 77, 96, 116, 125, 133, 159], "ζ = 1/4*": [-37, 27, 52, 55, 63, 72, 94, 100, 117, 124, 140, 157], "ζ = 3/8*": [18, 38, 52, 63, 74, 77, 104, 119, 121, 128, 151, 156], "ζ = 1/2": [36, 44, 49, 55, 76, 79, 107, 119, 122, 149, 150, 156]}, "(0, 0, ζ)": {"ζ = 0": [-104, 0, 0, 0, 54, 68, 73, 95, 116, 122, 134, 159], "ζ = 1/8*": [-104, -6, 15, 31, 58, 67, 72, 95, 118, 121, 133, 164], "ζ = 1/4*": [-102, 10, 28, 55, 66, 66, 70, 94, 119, 121, 131, 177], "ζ = 3/8*": [-100, 25, 38, 59, 62, 68, 76, 97, 117, 122, 132, 189], "ζ = 1/2": [-100, 36, 42, 50, 60, 72, 77, 100, 117, 121, 133, 193]}}, "density_of_states": {"bin_width_cm-1": 10, "percent_of_modes": [0, 1, 1, 4, 8, 8, 8, 10, 7, 7, 7, 7, 9, 7, 4, 2, 2, 2, 2, 2], "percent_imaginary": 4.5}, "mean_frequency_cm-1": null, "zero_point_energy_meV_per_atom": null, "vibrational_entropy_J_per_K_mol_atoms": null, "isochoric_heat_capacity_J_per_K_mol_atoms": null}, "structure": {"cell": {"a": 4.281, "b": 5.394, "c": 5.427, "beta": 90.31}, "sites": [["Ba", "1a", 0, 0, 0], ["Te", "1b", 0.3476, 0.5, 0.5375], ["Se", "1a", 0.5024, 0, 0.5003], ["Se", "1b", 0.5079, 0.5, 0.0059]], "relaxed_in": "r²SCAN+rVV10", "starting_structure": "a calculated one from the Alexandria database"}, "ground_state": {"method": "r²SCAN+rVV10", "program": "our DFT code", "energy_above_hull_meV_per_atom": 19, "magnetic_order": "none"}, "notes_on_the_results": {"notes": ["The imaginary modes weren't calculated again with more k-points, although too few can make one where the bands are steep.", "There are imaginary modes at 4 of the 8 wavevectors that were calculated. The lowest calculated mode is 104i cm⁻¹ at Γ. It has 61% of its kinetic energy on Te and 37% on Se, and moves the atoms mostly along b. Te moves furthest. So the crystal, as calculated, would distort at 0 K, unless zero-point motion prevents it. Heat can make such a structure stable, which harmonic phonons can't show.", "The sums over the modes don't count as values, since they need every mode to be real. With every imaginary mode, which is 4.6% of all, taken as a real one of the same size, the sums over the zone give a mean frequency of 94 cm⁻¹, a zero-point energy of 17.5 meV per atom, and at 298 K an entropy of 47.7 and a heat capacity of 24.4 J/(K·mol of atoms).", "It's calculated as a metal, without LO–TO splitting, so if the real crystal has a gap, the top of each band of modes may be too low."]}, "run_times": {"this_property": ["Our DFT code, r²SCAN+rVV10 single point, 65 runs: from 18 s (4 atoms, 1,152 k-points) to 51 s (8 atoms, 576 k-points) on 16 vCPUs, summing to 34 min.", "phonopy, phonon spectrum and thermal properties from given force constants (4 atoms): 1 s on 4 vCPUs (Intel Xeon).", "phonopy, phonon density of states from given force constants (4 atoms): 3 s on 4 vCPUs (Intel Xeon).", "phonopy, phonon dispersion from given force constants (4 atoms): 1 s on 4 vCPUs (Intel Xeon).", "Together these used 9.2 vCPU-hours."]}}